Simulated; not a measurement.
{"formula": "Ni2Pt3Ag", "space_group": "P4/mmm", "property": "orbital make-up of the electronic states", "method": {"name": "r²SCAN, with Löwdin's projections of the states", "program": "our DFT code", "known_error": "In our tests on 61 crystals, our DFT code and VASP agreed within 0.05 eV on a centre and 1 point on a share nine times in ten, but another choice of orbitals often changes a share by 10 to 60% of itself, and typically moves a centre by 0.1 eV, or by 0.3 for an early metal's d and 0.7 for a metal's p."}, "notes": ["Our DFT code projects the states on free atoms' orbitals, made orthogonal by Löwdin's method, and our own script averages over energy, so counts and shares are approximate.", "A shell's centre is the mean energy of the middle 80% of its filled states, over all its element's atoms, and its marks are the means around their 10% and 90% points. Its count includes its share of the bonds, so a formally empty shell has one too.", "Energies are from the Fermi level, and states are counted down to −12 eV. A shell may have gaps between its marks, so its centre is a mean and needn't be a level. Weight in a distant band can pull a mark far out, and the centre too.", "Densities of states are of both spins, and are converged to about 5%, except beside narrow peaks and in dips. Those at the Fermi level are averaged over about 0.1 eV, so beside a steep edge they take in its tail.", "The rest of the states lies in shells that aren't named, such as most elements' outer s, or in no orbital, as between the atoms. Most metals' empty p shells aren't projected on, so their neighbours' counts and shares take in part of that weight.", "These states are calculated without spin–orbit coupling, which would split Pt 5d.", "The remaining notes are on the crystal's structure and ground state.", "r²SCAN can give a metal moments that are too large, or that the real one lacks, and can choose the wrong order."], "values": {"filled_shells": {"Ni 3d": {"electrons_per_atom": 8.7, "centre_eV": -2.19, "lower_mark_eV": -4.5, "upper_mark_eV": -0.6}, "Pt 5d": {"electrons_per_atom": 9.1, "centre_eV": -3.34, "lower_mark_eV": -5.8, "upper_mark_eV": -0.9}, "Ag 4d": {"electrons_per_atom": 9.8, "centre_eV": -4.49, "lower_mark_eV": -6.0, "upper_mark_eV": -2.5}}, "states_at_the_fermi_level_per_eV_per_atom": 0.82, "mean_states_per_eV_per_atom_in_ranges_from_the_fermi_level": {"−1.5 to 0 eV": 1.41, "−0.3 to 0 eV": 0.83, "0 to 0.3 eV": 0.78, "0 to 1.5 eV": 0.53}, "shares_at_the_fermi_level_percent": {"Ni 3d": 50, "Pt 5d": 35, "Ag 4d": 2, "the rest": 13}, "states_at_the_fermi_level_per_eV_per_atom_of_its_element": {"Ni 3d": 1.23, "Pt 5d": 0.57, "Ag 4d": 0.098}}, "structure": {"cell": {"a": 2.746, "c": 11.258}, "sites": [["Ni", "2g", 0, 0, 0.157], ["Pt", "1c", 0.5, 0.5, 0], ["Pt", "2h", 0.5, 0.5, 0.3085], ["Ag", "1b", 0, 0, 0.5]], "relaxed_in": "r²SCAN", "starting_structure": "a calculated one from the Alexandria database"}, "ground_state": {"method": "r²SCAN", "program": "our DFT code", "energy_above_hull_meV_per_atom": 26, "magnetic_order": "ferromagnetic"}, "notes_on_the_results": {"notes": ["Within 1.5 eV of the Fermi level the density of states, per eV and atom and averaged over about 0.1 eV, is highest (2.08) at −1.40 eV. Within 1.5 eV of the Fermi level it is lowest (0.22) at the upper end of that range."]}, "run_times": {"this_property": ["Our DFT code, r²SCAN single point with density of states (6 atoms, 676 k-points, 3,456-point k-mesh for the density of states, spin-polarised): 32 s on 16 vCPUs (AMD EPYC)."]}}